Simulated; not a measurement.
{"formula": "Li2TlAlSe4", "space_group": "I-4", "property": "refractive index and optical absorption", "method": {"name": "r²SCAN+rVV10 by independent particles, moved to HSE06's gap, without excitons, local fields, phonons or spin–orbit coupling", "program": "dft", "known_error": "In our tests on 54 crystals with direct gaps over 1.2 eV, it missed the refractive index measured below the gap by 3% on average, while Abbe numbers were about a quarter too high, and absorption near the edge was often only half the measured."}, "notes": ["The onsets share the error of HSE06's gap. In our tests on 150 semiconductors to which it gave 1 to 4 eV, HSE06 missed the measured gap by 0.3 eV on average, and was up to about 1 eV too narrow in ionic ones.", "The remaining notes are on the crystal's structure and ground state.", "The gap in r²SCAN+rVV10 is typically 20 to 30% too narrow, by our tests.", "With spin–orbit coupling a gap in r²SCAN+rVV10 is usually too narrow, so it needn't be nearer the real one than the gap without."], "caution": "Some of these results are doubtful; see the notes after them.", "structure": {"cell": {"a": 5.909, "c": 11.353}, "sites": [["Li", "2a", 0, 0, 0], ["Li", "2c", 0, 0.5, 0.25], ["Tl", "2b", 0, 0, 0.5], ["Al", "2d", 0, 0.5, 0.75], ["Se", "8g", 0.2277, 0.2502, 0.8656]], "relaxed_in": "r²SCAN+rVV10", "starting_structure": "a calculated one from the Open Quantum Materials Database"}, "values": {"refractive_index_at_long_wavelengths": 2.45, "electronic_permittivity": 5.98, "refractive_index_at_589_nm": 2.74, "refractive_index_at_589_nm_by_polarisation": {"across c": 2.74, "along c": 2.76}, "birefringence_at_long_wavelengths": 0.013, "birefringence_at_589_nm": 0.024, "abbe_number": null, "onset_of_direct_absorption_at_1_per_μm_eV": 2.45, "onset_above_band_gap_eV": 0.01, "onset_of_direct_absorption_at_10_per_μm_eV": 2.8, "direct_absorption_at_589_nm_per_μm": 0, "efficiency_of_an_ideal_solar_cell_0.5_μm_thick_by_direct_absorption_percent": 13.4}, "ground_state": {"method": "r²SCAN+rVV10", "program": "dft", "energy_above_hull_meV_per_atom": 0, "magnetic_order": "none"}, "notes_on_the_results": {"notes": ["Every transition is moved up by 0.52 eV, which makes the least direct gap 2.44 eV, as in HSE06. That is also its band gap.", "The transition across r²SCAN+rVV10's least direct gap, at Γ, is allowed: its Kane energy 2|p|²/m is 6.16 eV, as a mean over polarisations (6.5 across c and 5.5 along c). That is summed over the 3 transitions within about 0.03 eV of the lowest.", "The polarisations' onsets lie close together: their spread, from where one reaches 1 per μm to where all do, is 0.01 eV.", "Up to 9 eV, the mean ε₂, smoothed by 0.1 eV, has peaks of 8.3 at 3.2 eV, 8.7 at 6.4 eV and 7.7 at 7.6 eV.", "The mean index rises by 0.4410 from 656 to 486 nm, for an Abbe number of 4.0, which doesn't count, since the crystal absorbs at or near those wavelengths.", "Sunlight (AM1.5G) offers 7.0 mA/cm² above the band gap of 2.44 eV, of which a film 500 nm thick on a mirror, with no reflection at its front, absorbs 6.8. With only the radiative loss of a perfect absorber with that gap, a film's efficiency would be 13.4%.", "Spin–orbit coupling, which is left out, narrows the least direct gap by 0.14 eV, and may move the onsets by as much."]}, "run_times": {"this_property": ["HSE06 single point with band energies (8 atoms, 4×4×4 k-mesh, bands at 2 k-points): 28 s on 16 vCPUs (Intel Xeon).", "r²SCAN+rVV10 single point with independent-particle optics (8 atoms, 5×5×5 k-mesh, 80 bands, k·p interpolation between the k-points): 52 s on 4 vCPUs (Intel Xeon).", "r²SCAN+rVV10 single point with independent-particle optics (8 atoms, 5×5×5 k-mesh, 1 k-point for the optics, 15 empty bands): 46 s on 4 vCPUs (Intel Xeon).", "Together these used 14 vCPU-minutes."]}}